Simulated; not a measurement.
{"formula": "Ba3PdO", "space_group": "C2/c", "property": "plasma frequency and Fermi velocity", "method": {"name": "r²SCAN+rVV10", "program": "The DFT code and BoltzTraP2 26.3.1", "known_error": "In our tests on 28 metals, its plasma frequencies missed the measured ones by 13% in the median and were mostly too high, most of all in the magnets Fe and FeSn, at 1.7 and 2.6 times the measured."}, "notes": ["BoltzTraP2 interpolated the bands from 667 irreducible k-points. The sums over the Fermi surface are at 300 K, without spin–orbit coupling. The plasma frequency is Drude's, unscreened. All electrons are taken to have one mean free path λ, which isn't calculated. Correlations that make electrons heavier are left out."], "values": {"plasma_frequency_eV": 1.36, "rms_fermi_velocity_1e5_m_per_s": 2.19, "resistivity_times_mean_free_path_1e-16_ohm_m2": 61.8, "lowest_plasma_frequency_eV": 0.93, "highest_plasma_frequency_eV": 1.59, "resistivity_times_mean_free_path_along_best_axis_1e-16_ohm_m2": 44.9, "resistivity_times_mean_free_path_along_worst_axis_1e-16_ohm_m2": 121}, "structure": {"cell": {"a": 14.685, "b": 12.622, "c": 8.091, "beta": 108.17}, "sites": [["Ba", "8f", 0.122, 0.1114, 0.1407], ["Ba", "8f", 0.1259, 0.2387, 0.6157], ["Ba", "8f", 0.14, 0.4664, 0.0033], ["Pd", "4e", 0, 0.3363, 0.25], ["Pd", "4e", 0, 0.9294, 0.25], ["O", "8f", 0.1993, 0.4014, 0.7567]], "relaxed_in": "r²SCAN+rVV10", "starting_structure": "a calculated one from the Alexandria database"}, "ground_state": {"method": "r²SCAN+rVV10", "program": "dft", "energy_above_hull_meV_per_atom": 92, "magnetic_order": "none"}, "notes_on_the_results": {"notes": ["The plasma frequency is 1.59 eV at 19° from the normal to the bc plane, 1.47 at 19° from c and 0.93 along b, with a root mean square of 1.36. On their own k-mesh, these sums have 0.53 states per eV and atom at the Fermi level.", "The resistivity times λ is 44.9 × 10⁻¹⁶ Ω m² at 14° from [101], 55.4 at 20° from [10−1] and 121 along b, with a harmonic mean of 61.8."]}, "run_times": {"this_property": ["r²SCAN+rVV10 single point with band energies, 7 runs (20 atoms, 75 k-points): from 39 s (bands at 39 k-points) to 3.4 min (bands at 667 k-points) on 16 vCPUs (Intel Xeon), summing to 12 min.", "BoltzTraP2, band interpolation and Boltzmann transport, 4 runs (20 atoms, 8 bands): from 3 s (39 irreducible k-points) to 5 s (226 irreducible k-points) on 4 vCPUs (Intel Xeon), summing to 15 s.", "Together these used 3.3 vCPU-hours."]}}